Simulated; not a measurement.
{"formula": "Y2CoIr3Si4", "space_group": "P-4m2", "property": "electric field gradients and quadrupole couplings", "method": {"name": "r²SCAN", "program": "dft", "known_error": "These runs use's own PAW data, which differ from the ground state's."}, "notes": ["The gradients are for atoms at rest. Vzz is the tensor's principal value of largest size. A coupling is the size of eQVzz/h, for the isotope's tabulated quadrupole moment Q (Stone, IAEA, INDC(NDS)-0833, 2021). A site's number counts its element's sites in the structure's order.", "Spin–orbit coupling is left out, which can move the gradients at and beside Ir. In our tests it moved some heavy elements' by next to nothing, and Bi's in Bi₂Se₃ by over half.", "The remaining notes are on the crystal's structure and ground state.", "r²SCAN puts the magnetic metals Cr, Fe and Co too low in energy beside many of their compounds, so one that has been made can seem unstable, most of all where that element is among its competing phases."], "caution": "Some of these results are doubtful; see the notes after them.", "values": {"sites": {"Y": {"Vzz_1e21_V_per_m2": 4.45, "asymmetry": 0.14}, "Co": {"Vzz_1e21_V_per_m2": -4.72, "asymmetry": 0.0, "isotope": "59Co", "quadrupole_coupling_size_MHz": 48.0, "highest_NQR_line_MHz": 10.3}, "Ir1": {"Vzz_1e21_V_per_m2": 8.26, "asymmetry": 0.0, "Vzz_axis": "along c", "isotope": "191Ir", "quadrupole_coupling_size_MHz": 163, "highest_NQR_line_MHz": 81.5}, "Ir2": {"Vzz_1e21_V_per_m2": -1.73, "asymmetry": 0.82, "Vzz_axis": "along c (towards a neighbouring Si)", "isotope": "191Ir", "quadrupole_coupling_size_MHz": 34.2, "highest_NQR_line_MHz": 18.9}, "Si1": {"Vzz_1e21_V_per_m2": -1.76, "asymmetry": 0.0}, "Si2": {"Vzz_1e21_V_per_m2": -1.76, "asymmetry": 0.0}, "Si3": {"Vzz_1e21_V_per_m2": -1.49, "asymmetry": 0.97}}}, "structure": {"cell": {"a": 4.051, "c": 9.853}, "sites": [["Y", "2g", 0, 0.5, 0.249], ["Co", "1a", 0, 0, 0], ["Ir", "1b", 0.5, 0.5, 0], ["Ir", "2g", 0, 0.5, 0.6316], ["Si", "1c", 0.5, 0.5, 0.5], ["Si", "1d", 0, 0, 0.5], ["Si", "2g", 0, 0.5, 0.8739]], "relaxed_in": "r²SCAN", "starting_structure": "a calculated one from the Alexandria database"}, "ground_state": {"method": "r²SCAN", "program": "dft", "energy_above_hull_meV_per_atom": 59, "magnetic_order": "none"}, "notes_on_the_results": {"notes": ["At Ir2, a coarser mesh of k-points changes the gradient by 12%.", "By Löwdin's projections in the DFT code, Ir1's d orbitals hold 8.12 electrons, and dxy + dx²−y² − (dxz + dyz)/2 − dz² is −0.15, with z along the axis of Vzz; Ir2's d orbitals hold 8.17 electrons, and dxy + dx²−y² − (dxz + dyz)/2 − dz² is 0.00, with z along the axis of Vzz. These counts move charge from anions to cations, so they compare only between sites with like neighbours, and to about 0.03 electron. A positive imbalance makes Vzz more positive, but uneven p orbitals, which aren't counted, often outweigh it.", "The gradient at Ir1 and Ir2 is less sure than the known error says.", "At Y, Co, Si1, Si2 and Si3, a coarser mesh of k-points may change the gradient by up to a quarter, or by 0.04 × 10²¹ V/m² where it is small.", "Where the asymmetry is near 1, Vzz's sign and axis say little."]}, "run_times": {"this_property": ["r²SCAN single point with electric field gradients (10 atoms, 2,352 k-points): 74 s on 4 vCPUs (Intel Xeon).", "r²SCAN single point with electric field gradients on a coarser k-mesh as a check (10 atoms, 1,152 k-points): 36 s on 4 vCPUs (Intel Xeon).", "r²SCAN single point (10 atoms, 576 k-points): 34 s on 4 vCPUs (AMD EPYC).", "Together these used 9.6 vCPU-minutes."]}}